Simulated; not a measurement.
{"step": "CH2CHCH* → CHCHCH* + H*", "face": "Mo₅Si₃(110)", "about": "Part of a network of reactions for the thermal atomic layer deposition of Mo5Si3 on itself. The slab was cut from the crystal at rev-vdW-DF2's lattice (a = 9.661, c = 4.905 Å), and is 6.8 Å thick, with its lowest 39% of atoms held and Si outermost. In rev-vdW-DF2 it had the lowest surface energy of 18 endings of 3 low-index faces that aren't polar, each in its smallest cell, at chemical potentials midway between those of the film's equilibria with its two neighbouring solids. In rev-vdW-DF2's tests of this slab with Cl, CO and an adatom, a finer k-mesh than the energies' moved an energy of adsorption by up to 0.01 eV (0.7%), a wider cell (where the site was the same) by 0.010 eV (0.5%), and more held layers by 0.11 eV (5.8%), where the percentages are of those energies' mean size.", "method": "Plane-wave PAW DFT in our DFT code. rev-vdW-DF2 made the structures and vibrations, from starts that learned potentials proposed, and r²SCAN+rVV10, optB88-vdW and RPBE are single points on those structures. optB88-vdW is close kin to rev-vdW-DF2, so their agreement shows little, and RPBE has no dispersion, so it binds large fragments too weakly. A star marks what is adsorbed. Each fragment is alone in its cell on a clean face, where a film that grows is crowded and rough. Energies are electronic, with no zero-point energy unless they say so. The slab is Mo30Si24, with its lowest 21 atoms held, in a cell of 1.01 nm² by 25 Å, with a dipole correction. Its k-mesh is 2×2 shifted for structures and 3×3 for energies, which are extrapolated from a Gaussian smearing of 0.2 eV. Each energy had a search for lower electronic states. rev-vdW-DF2's also tested for a magnet, and the other methods have spin only where it found one. Wavenumbers are with the slab held still, so by the reduced mass the stretch of a bond to one of its atoms is too low, by up to about half where that atom is much the lighter. Reactants and products are each at their lowest found, and apart, from runs that aren't among those timed here. Atoms count as bonded within 1.22 times the sum of their covalent radii plus 0.1 Å, and hollows of different stacking aren't told apart.", "search": "The learned potential PET-MAD began 18 scans and 40 guesses with the bonds half made, and refined the lowest, which it also tried at 24 other places. Another learned potential climbed from 32 copies of the lowest tops. DFT tried 1 of the lowest paths, and a lower one may exist. Moves between sites and conformers are taken to be faster than the step. One calculator jumped between all these structures, which is the likely cause of any warning on its trajectory's energy.", "known_errors": ["Against 15 barriers of small molecules on Ru, Rh, Ir and NiAl, derived from measurements (three are those of functionals that match molecular beams, one of them RPBE), the mean absolute error was 0.41 eV (46% of the mean size) in rev-vdW-DF2, 0.50 (55%) in r²SCAN+rVV10, 0.35 (39%) in optB88-vdW and 0.16 (18%) in RPBE. On average rev-vdW-DF2 put the 7 from the gas 0.56 eV (77%) too low, the 5 splittings on the surface 0.29 eV (31%) too low and the 3 recombinations 0.28 eV (22%) too high. In rev-vdW-DF2, 29 differences between them of over 0.2 eV (0.87 on average) were 58% off, and 86% had the right sign. So rev-vdW-DF2 missed our pass mark (0.2 eV and 25%, with differences under 50% off and 85% right in sign). RPBE met it. Trends between faces are barely tested. No measured case had a halogen, a precursor or a large ligand, or was on Mo or a silicide.", "A random 162 steps were searched again on PET-MAD alone, about three times as hard and from another seed. In rev-vdW-DF2 its top was over 0.1 eV lower (about 14% of a typical barrier) in 24, and that much higher in 11. Only 10 of the lower ones were converged saddles that lead to the products, and those were at most 0.5 eV lower.", "As a test of the program alone, VASP made r²SCAN+rVV10 single points on the same structures for 1099 steps of smaller fragments without spin. Its barriers differed from our DFT code's by a mean 0.004 eV (0.6% of their mean size), and by at most 0.03."], "outcome": "The top is a saddle that was converged on DFT's forces, with a negative curvature along its mode. DFT relaxations from its two sides gave the structures before and after it. Those could stop at 0.05 eV/Å, so either may be a shelf and no true minimum.", "top_above_the_reactants_eV": {"rev-vdW-DF2": 0.89, "r²SCAN+rVV10": 0.93, "optB88-vdW": 0.9, "RPBE": 0.82, "range": "0.11 eV, 12% of their mean size (0.04 eV without RPBE)"}, "reaction_energy_eV": {"rev-vdW-DF2": -0.18, "r²SCAN+rVV10": -0.21, "optB88-vdW": -0.16, "RPBE": -0.04, "range": "0.17 eV, 115% of their mean size (0.05 eV without RPBE)", "signs": "agree"}, "rates": {"about": "By transition-state theory, at kT/h over the highest in free energy of the top and the two sides, with no tunnelling, diffusion or count of equivalent paths. Where two fragments meet, a constant is per site, and is to be multiplied by both coverages. The adsorbate's atoms vibrate harmonically on a rigid slab, with imaginary modes and those under 50 cm⁻¹ raised to that, which understates the entropy of what is loosely bound.", "°C": [200, 300, 400], "forward": {"rev-vdW-DF2_zero_point_change_to_the_top_eV": -0.15, "rev-vdW-DF2_prefactor_over_the_top_at_300_°C_per_s": "9.5e+12", "log10_rate_constant_per_s": {"rev-vdW-DF2": [5.0, 6.5, 7.5], "r²SCAN+rVV10": [4.6, 6.1, 7.2], "optB88-vdW": [4.9, 6.4, 7.4], "RPBE": [5.8, 7.1, 8.0], "range": [1.2, 1.0, 0.8], "range_without_RPBE": [0.4, 0.4, 0.3]}}, "backward": {"rev-vdW-DF2_zero_point_change_to_the_top_eV": -0.06, "rev-vdW-DF2_prefactor_over_the_top_at_300_°C_per_s": "2.3e+13", "log10_rate_constant_per_s": {"rev-vdW-DF2": [2.5, 4.4, 5.8], "r²SCAN+rVV10": [1.8, 3.9, 5.3], "optB88-vdW": [2.6, 4.5, 5.9], "RPBE": [4.7, 6.3, 7.4], "range": [2.9, 2.4, 2.1], "range_without_RPBE": [0.8, 0.6, 0.6]}}}, "in_rev-vdW-DF2": {"apart": {"CH2CHCH*": "C to 1 Mo and 1 Si; C to 1 Mo; C to 1 Si", "CHCHCH*": "C to 1 Mo and 1 Si (×2); C to 1 Mo", "H*": "H to 2 Mo"}, "along_the_path": {"before": {"eV_against_the_top_on_the_structures_mesh": -0.64, "parting_C5–H7_Å": 1.11, "bonded": "C to 1 Si (×2)"}, "top": {"eV_against_the_top_on_the_structures_mesh": 0.0, "parting_C5–H7_Å": 1.58, "bonded": "C to 1 Si; C to 1 Mo and 1 Si; H to 1 Mo"}, "after": {"eV_against_the_top_on_the_structures_mesh": -0.58, "parting_C5–H7_Å": 2.49, "bonded": "C to 1 Si; C to 1 Mo and 1 Si; H to 2 Mo"}}, "at_the_top": {"bonds_to_the_slab_Å": {"C1–Si(s)": [1.86], "C5–Si(s)": [1.92], "C5–Mo(s)": [2.4], "H7–Mo(s)": [1.8]}, "own_bonds_Å": {"C1–H2": 1.09, "C1–C3": 1.35, "C3–H4": 1.1, "C3–C5": 1.47, "C5–H6": 1.1}, "bader_charge_e": -1.56, "bader_charges_e": {"C1": -0.74, "H2": 0.04, "C3": -0.02, "H4": 0.04, "C5": -0.8, "H6": 0.04, "H7": -0.12}, "work_function_eV": {"clean": 4.92, "with_it": 4.44}, "d_band_centre_of_the_bonded_atoms_when_clean_eV": -0.32, "largest_move_of_a_slab_atom_Å": 0.18, "wavenumbers_cm-1": "1036i 136 192 280 369 462 538 596 709 731 920 978 992 1082 1197 1286 1510 1650 2998 3024 3088", "structure_Å": "C1 0.00 0.00 1.89; H2 -0.78 0.15 2.64; C3 1.29 -0.19 2.24; H4 1.62 -0.17 3.29; C5 2.30 -0.49 1.22; H6 3.30 -0.75 1.60; H7 2.84 0.90 0.69; Si(s) -0.38 -0.13 0.07; Mo(s) 2.17 0.55 -0.94; Si(s) 1.69 -1.86 0.01"}}, "run_times": ["a search for a fragment's poses with the learned potential PET-MAD (61 atoms): 445 s on 16 vCPUs (AMD EPYC).", "a search for a step's saddles with the learned potential PET-MAD (61 atoms): 718 s on 16 vCPUs (AMD EPYC).", "rev-vdW-DF2 search for a saddle and its ends in our DFT code, with the learned potential PET-MAD choosing the steps (61 atoms): 356 s on 16 vCPUs (AMD EPYC).", "rev-vdW-DF2 relaxation of a slab in our DFT code (54 atoms): 20 s on 16 vCPUs (AMD EPYC).", "rev-vdW-DF2 single point on a slab in our DFT code, with a search for lower electronic states, 3 runs (54 to 61 atoms): 17 to 286 s each on 16 vCPUs (AMD EPYC, Intel Xeon).", "r²SCAN+rVV10 single point on a slab in our DFT code, with a search for lower electronic states, 2 runs (54 to 61 atoms): 51 to 615 s each on 16 vCPUs (AMD EPYC, Intel Xeon).", "optB88-vdW single point on a slab in our DFT code, with a search for lower electronic states, 2 runs (54 to 61 atoms): 28 to 41 s each on 16 vCPUs (AMD EPYC, Intel Xeon).", "RPBE single point on a slab in our DFT code, with a search for lower electronic states, 2 runs (54 to 61 atoms): 41 to 42 s each on 16 vCPUs (Intel Xeon).", "searches for saddles and their ends with a learned potential, and not DFT (61 atoms): 27 s on one shared H100.", "rev-vdW-DF2 force constants of an adsorbate by finite differences in our DFT code, 2 runs (61 atoms): 236 to 254 s each on 16 vCPUs (AMD EPYC)."]}